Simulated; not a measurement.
{"formula": "NiSc6Br10", "space_group": "P-1", "property": "electric field gradients and quadrupole couplings", "method": {"name": "r²SCAN+rVV10", "program": "our DFT code", "known_error": "In our tests on 74 crystals, 83 quadrupole couplings of various elements lay typically 10% from the measured ones, and within 25% four times in five, though small ones can be far off."}, "notes": ["The gradients are for atoms at rest. Vzz is the tensor's principal value of largest size. A coupling is the size of eQVzz/h, for the isotope's tabulated quadrupole moment Q (Stone, IAEA, INDC(NDS)-0833, 2021). A site's number counts its element's sites in the structure's order.", "The gradient at Ni is less sure than the known error says. In our repeats of gradients over 0.3 × 10²¹ V/m² that passed our other checks, our DFT code's and VASP's sizes differed by over a quarter at 17 of 48 sites of Ni and 12 of 44 of Ir, against 4% of all others."], "caution": "Some of these results are doubtful; see the notes after them.", "structure": {"cell": {"a": 6.764, "b": 8.516, "c": 8.542, "alpha": 107.55, "beta": 97.04, "gamma": 104.94}, "sites": [["Ni", "1a", 0, 0, 0], ["Sc", "2i", 0.0289, 0.7069, 0.9111], ["Sc", "2i", 0.1171, 0.0407, 0.7535], ["Sc", "2i", 0.3568, 0.1305, 0.1713], ["Br", "2i", 0.0878, 0.3704, 0.8199], ["Br", "2i", 0.2111, 0.7367, 0.6478], ["Br", "2i", 0.2624, 0.0886, 0.4622], ["Br", "2i", 0.3554, 0.4542, 0.274], ["Br", "2i", 0.4536, 0.8168, 0.0921]], "relaxed_in": "r²SCAN+rVV10", "starting_structure": "a guess, made by putting other elements into another crystal's structure, and relaxing or resizing it with learned potentials"}, "values": {"sites": {"Ni": {"Vzz_1e21_V_per_m2": -1.09, "asymmetry": 0.64, "isotope": "61Ni", "quadrupole_coupling_size_MHz": 4.26, "highest_NQR_line_MHz": 2.27}, "Sc1": {"Vzz_1e21_V_per_m2": -3.44, "asymmetry": 0.35, "isotope": "45Sc", "quadrupole_coupling_size_MHz": 18.3, "highest_NQR_line_MHz": 3.87}, "Sc2": {"Vzz_1e21_V_per_m2": -3.99, "asymmetry": 0.29, "isotope": "45Sc", "quadrupole_coupling_size_MHz": 21.2, "highest_NQR_line_MHz": 4.51}, "Sc3": {"Vzz_1e21_V_per_m2": -4.26, "asymmetry": 0.57, "isotope": "45Sc", "quadrupole_coupling_size_MHz": 22.6, "highest_NQR_line_MHz": 4.69}, "Br1": {"Vzz_1e21_V_per_m2": -14.3, "asymmetry": 0.86, "Vzz_axis": "at 87° to its shortest bond (to Sc)", "isotope": "79Br", "quadrupole_coupling_size_MHz": 107, "highest_NQR_line_MHz": 59.5}, "Br2": {"Vzz_1e21_V_per_m2": 3.61, "asymmetry": 0.15, "Vzz_axis": "at 55° to its shortest bond (to Sc)", "isotope": "79Br", "quadrupole_coupling_size_MHz": 27.0, "highest_NQR_line_MHz": 13.5}, "Br3": {"Vzz_1e21_V_per_m2": -14.5, "asymmetry": 0.83, "Vzz_axis": "at 88° to its shortest bond (to Sc)", "isotope": "79Br", "quadrupole_coupling_size_MHz": 108, "highest_NQR_line_MHz": 60.1}, "Br4": {"Vzz_1e21_V_per_m2": -8.78, "asymmetry": 0.28, "Vzz_axis": "at 89° to its shortest bond (to Sc)", "isotope": "79Br", "quadrupole_coupling_size_MHz": 65.5, "highest_NQR_line_MHz": 33.2}, "Br5": {"Vzz_1e21_V_per_m2": 7.49, "asymmetry": 0.08, "Vzz_axis": "at 12° to its shortest bond (to Sc)", "isotope": "79Br", "quadrupole_coupling_size_MHz": 55.9, "highest_NQR_line_MHz": 28.0}}}, "ground_state": {"method": "r²SCAN+rVV10", "program": "our DFT code", "energy_above_hull_meV_per_atom": 0, "magnetic_order": "none"}, "notes_on_the_results": {"notes": ["By Löwdin's projections, Br1's p orbital along the axis of Vzz holds 1.90 electrons, and the two across it 1.79 each on average; Br3's p orbital along the axis of Vzz holds 1.90 electrons, and the two across it 1.78 each on average; Br4's p orbital along the axis of Vzz holds 1.87 electrons, and the two across it 1.78 each on average. These counts move charge from anions to cations, so they compare only between sites with like neighbours, and to about 0.03 electron. In our tests an imbalance of under 0.2 electron followed the gradient poorly.", "Where the asymmetry is near 1, Vzz's sign and axis say little.", "The remaining notes are on the crystal's structure and ground state.", "At its size, the gap in r²SCAN+rVV10 is typically 20 to 40% too narrow, by our tests, and can be under half the real one."]}, "run_times": {"this_property": ["Our DFT code, r²SCAN+rVV10 single point with electric field gradients (17 atoms, 96 k-points): 11 s on 16 vCPUs (AMD EPYC).", "Our DFT code, r²SCAN+rVV10 single point (17 atoms, 96 k-points): 41 s on 16 vCPUs (Intel Xeon).", "Together these used 14 vCPU-minutes."]}}